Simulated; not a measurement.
{"formula": "MgV4Sb2(PO4)6", "space_group": "C2", "property": "effective masses", "method": {"name": "r²SCAN+U without spin–orbit coupling or phonons, as the bare bands' conductivity masses, averaged over each edge's carriers at 300 K", "program": "The DFT code and BoltzTraP2 26.3.1"}, "notes": ["A carrier's mass is the harmonic mean over directions.", "The distance to the next band is the least at one k-point, among the states within 0.1 eV of the edge.", "The moments are held in their order, which a real crystal may have lost at 300 K. Another order, even of nearly the same energy, can halve or double a heavy mass.", "Values are capped at 50 mₑ. A heavier mass is only rough, and the interpolation's noise can make it far too light.", "These masses can depend strongly on the U, and with the same U two codes differed by a quarter in one of our tests. Real carriers in such a crystal may hop as small polarons, which are left out.", "The remaining notes are on the crystal's structure and ground state.", "In our tests on oxides, the gap in r²SCAN with a U missed measured ones by 0.5 eV on average, and was about as often too wide as too narrow.", "r²SCAN+U can choose the wrong magnetic order, or give one to a crystal that really has none."], "caution": "Some of these results are doubtful; see the notes after them.", "structure": {"cell": {"a": 15.161, "b": 8.733, "c": 8.775, "beta": 123.71}, "sites": [["Mg", "2a", 0, -0.0013, 0], ["V", "4c", 0.0987, 0.3992, 0.2993], ["V", "4c", 0.1051, 0.8894, 0.8133], ["Sb", "4c", 0.2282, 0.383, 0.7133], ["P", "2a", 0, 0.684, 0], ["P", "2b", 0, 0.5979, 0.5], ["P", "4c", 0.144, 0.2529, 0.0011], ["P", "4c", 0.1433, 0.0372, 0.4741], ["O", "4c", 0.0442, 0.3094, 0.8262], ["O", "4c", 0.0517, 0.9957, 0.2803], ["O", "4c", 0.0582, 0.5918, 0.1754], ["O", "4c", 0.0607, 0.6828, 0.6765], ["O", "4c", 0.082, 0.4821, 0.5014], ["O", "4c", 0.0826, 0.797, 0.0109], ["O", "4c", 0.1352, 0.986, 0.6272], ["O", "4c", 0.1376, 0.0748, 0.0143], ["O", "4c", 0.1544, 0.3128, 0.1738], ["O", "4c", 0.1581, 0.2185, 0.4902], ["O", "4c", 0.2403, 0.2999, 0.9989], ["O", "4c", 0.2457, 0.9742, 0.489]], "relaxed_in": "r²SCAN+U (U = 1 eV on V)", "starting_structure": "a calculated one from the Materials Project"}, "values": {"electron_mass_mₑ": "over 50", "electron_masses_by_direction_mₑ": {"at 2° from c": "over 50", "along b": "over 50", "at 2° from the normal to the bc plane": "over 50"}, "electron_density_of_states_mass_mₑ": 22, "effective_density_of_conduction_states_at_300_K_per_cm3": 2.5e+21, "distance_to_the_next_conduction_band_of_its_spin_eV": 0.0, "hole_mass_mₑ": "over 50", "hole_masses_by_direction_mₑ": {"along c": "over 50", "along b": "over 50", "normal to the bc plane": "over 50"}, "hole_density_of_states_mass_mₑ": 20, "effective_density_of_valence_states_at_300_K_per_cm3": 2.2e+21, "distance_to_the_next_valence_band_of_its_spin_eV": 0.0}, "ground_state": {"method": "r²SCAN+U", "program": "dft", "energy_above_hull_meV_per_atom": 119, "magnetic_order": "antiferromagnetic"}, "notes_on_the_results": {"notes": ["Electrons: 110 mₑ at 2° from c, 220 along b and 1400 at 2° from the normal to the bc plane, with a harmonic mean of 210. Their density-of-states mass, with all bands and valleys, is 21.5 mₑ. At the edge's own wavevector, the next band of its spin lies 0.01 eV higher. Among the states within 0.1 eV of the edge, that vertical distance falls to zero.", "Holes: 64 mₑ along c, 130 along b and 890 normal to the bc plane, with a harmonic mean of 120. Their density-of-states mass, with all bands and valleys, is 19.9 mₑ. At the edge's own wavevector, the next band of its spin lies 0.02 eV lower. Among the states within 0.1 eV of the edge, that vertical distance falls to zero.", "The gap of these bands, 0.26 eV, is well under HSE06's, 1.34, but HSE06 can overstate the gaps of such compounds, so either may be the nearer.", "The real crystal may be a metal, without these band edges.", "The magnetic cell is twice as large as the crystal's primitive cell. That folds the bands, so the next band can be the same one, brought from another wavevector.", "The interpolation failed our checks on a uniform k-mesh of 60 points, so these masses are from one of 150, with any finer points near the band edges.", "The remaining notes are on the crystal's structure and ground state.", "The ground state's band edges weren't searched for again with spin–orbit coupling, so its gap with that may be too wide."], "on_the_method": {"known_error": "We have no test on magnets or on bands as narrow as its electrons' and holes', whose masses depend strongly on the functional and the U, and whose real carriers often hop as small polarons."}}, "run_times": {"this_property": ["r²SCAN+U single point with band energies, 9 runs (74 atoms, 48 k-points, spin-polarised): from 1.9 min (bands at 2 k-points) to 22 min (bands at 320 k-points) on 16 vCPUs, summing to 94 min.", "BoltzTraP2, band interpolation and Boltzmann transport, 2 runs (74 atoms, 16 bands): 3 s (22 irreducible k-points) and 3 s (65 irreducible k-points) on 4 vCPUs (Intel Xeon).", "Together these used 25 vCPU-hours."]}}